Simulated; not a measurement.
{"formula": "C12H12BiCl3N2", "space_group": "P-1", "property": "effective masses", "method": {"name": "r²SCAN+rVV10 without spin–orbit coupling or phonons, as the bare bands' conductivity masses, averaged over each edge's carriers at 300 K", "program": "The DFT code and BoltzTraP2 26.3.1"}, "notes": ["A carrier's mass is the harmonic mean over directions.", "The distance to the next band is the least at one k-point, among the states within 0.1 eV of the edge.", "Spin–orbit coupling on its heavy atoms can change the masses markedly.", "Coordinates of k are in the reciprocal axes of the conventional cell.", "The remaining notes are on the crystal's structure and ground state.", "Without spin–orbit coupling, the gap in r²SCAN+rVV10 of a compound of Pb, Bi or Po can be far wider than the real one, as it is in PbTe and Bi₂Te₃.", "With spin–orbit coupling a gap in r²SCAN+rVV10 is usually too narrow, so it needn't be nearer the real one than the gap without."], "caution": "Some of these results are doubtful; see the notes after them.", "structure": {"cell": {"a": 8.759, "b": 9.207, "c": 10.373, "alpha": 67.97, "beta": 71.17, "gamma": 75.25}, "sites": [["N", "2i", 0.1128, 0.1392, 0.2035], ["N", "2i", 0.2571, 0.2291, 0.7436], ["H", "2i", 0.0384, 0.3182, 0.0334], ["H", "2i", 0.099, 0.4305, 0.6679], ["H", "2i", 0.216, 0.5014, 0.0152], ["H", "2i", 0.199, 0.9749, 0.3743], ["H", "2i", 0.2845, 0.6164, 0.6258], ["H", "2i", 0.2834, 0.5209, 0.3575], ["H", "2i", 0.3868, 0.1384, 0.3657], ["H", "2i", 0.3695, 0.7887, 0.223], ["H", "2i", 0.4173, 0.5516, 0.0974], ["H", "2i", 0.4298, 0.0407, 0.8146], ["H", "2i", 0.4308, 0.3522, 0.406], ["H", "2i", 0.4422, 0.6217, 0.8504], ["C", "2i", 0.1172, 0.284, 0.1054], ["C", "2i", 0.2171, 0.3848, 0.0953], ["C", "2i", 0.2081, 0.0912, 0.2945], ["C", "2i", 0.2171, 0.3868, 0.6925], ["C", "2i", 0.3187, 0.3351, 0.1885], ["C", "2i", 0.3122, 0.1844, 0.2896], ["C", "2i", 0.3218, 0.4897, 0.6683], ["C", "2i", 0.4028, 0.169, 0.7733], ["C", "2i", 0.4089, 0.4653, 0.3233], ["C", "2i", 0.4324, 0.4372, 0.1803], ["C", "2i", 0.4747, 0.4288, 0.6973], ["C", "2i", 0.4862, 0.7357, 0.2481], ["Bi", "2i", 0.0706, 0.0444, 0.7756], ["Cl", "2i", 0.0321, 0.7439, 0.4371], ["Cl", "2i", 0.182, 0.823, 0.0209], ["Cl", "2i", 0.3051, 0.9013, 0.6223]], "relaxed_in": "r²SCAN+rVV10", "starting_structure": "a measured one from the Crystallography Open Database"}, "values": {"electron_mass_mₑ": 2.0, "electron_masses_by_direction_mₑ": {"along [110]": 1.1, "at 4° from [1−10]": 2.0, "at 2° from the normal to the ab plane": 9.0}, "electron_density_of_states_mass_mₑ": 2.3, "effective_density_of_conduction_states_at_300_K_per_cm3": 8.7e+19, "conduction_bottom_at": "zone-boundary point k = (0.5, 0.5, 0)", "distance_to_the_next_conduction_band_eV": 0.0, "hole_mass_mₑ": 5.0, "hole_masses_by_direction_mₑ": {"at 15° from b": 2.7, "at 18° from [101]": 5.5, "at 5° from [10−1]": 20}, "hole_density_of_states_mass_mₑ": 5.0, "effective_density_of_valence_states_at_300_K_per_cm3": 2.8e+20, "valence_top_at": "zone-boundary point k = (0.5, 0.5, 0)", "distance_to_the_next_valence_band_eV": 0.02}, "ground_state": {"method": "r²SCAN+rVV10", "program": "dft", "energy_above_hull_meV_per_atom": 177, "magnetic_order": "none"}, "notes_on_the_results": {"on_the_method": {"known_error": "We have no test on bands as narrow as its holes', whose masses depend strongly on the functional, and whose real carriers often hop as small polarons."}}, "run_times": {"this_property": ["r²SCAN+rVV10 single point with band energies, 5 runs (60 atoms, 18 k-points): from 25 s (bands at 42 k-points) to 67 s (bands at 320 k-points) on 16 vCPUs (AMD EPYC), summing to 4.6 min.", "BoltzTraP2, band interpolation and Boltzmann transport (60 atoms, 6 bands, 545 irreducible k-points): 5 s on 4 vCPUs (AMD EPYC).", "Together these used 73 vCPU-minutes."]}}